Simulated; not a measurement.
{"formula": "Co3Si2O5(OH)4", "space_group": "P31m", "property": "orbital make-up of the electronic states", "method": {"name": "r²SCAN+U+rVV10 (U = 2.3 eV on Co), with Löwdin's projections of the states", "program": "our DFT code", "known_error": "In our tests on eleven compounds of Cr to Ni, VASP's U, which acts on other orbitals than our DFT code's, gave the d states 1 to 9 points more of the valence edge, in one made the lowest empty state another band's, and moved the d states' centre up by up to 0.4 eV and the anion's p down by up to 0.6 in the five where those were compared, while another choice of orbitals often changes a share by 10 to 60% of itself."}, "notes": ["Our DFT code projects the states on free atoms' orbitals, made orthogonal by Löwdin's method, and our own script averages over energy, so counts and shares are approximate.", "A shell's centre is the mean energy of the middle 80% of its filled states, over all its element's atoms, and its marks are the means around their 10% and 90% points. Its count includes its share of the bonds, so a formally empty shell has one too.", "What a shell has below the lowest energy that is counted, as in the 2s bands of N, O and F, is left out, so its count can be short.", "Energies are from the valence-band top, and states are counted down to −12 eV. A shell may have gaps between its marks, so its centre is a mean and needn't be a level. Weight in a distant band can pull a mark far out, and the centre too.", "The U lowers the filled states of the shell that it acts on and raises the empty ones, so these figures depend on its size.", "The shares of the highest filled and the lowest empty state are means over any states that are degenerate with them. Those within 0.3 eV can differ, since a flatter band nearby can outweigh that state.", "The rest of the states lies in shells that aren't named, such as most elements' outer s, or in no orbital, as between the atoms. At the lowest empty state it is so large that the named shells are a poor description. Most metals' empty p shells aren't projected on, so their neighbours' counts and shares take in part of that weight.", "The remaining notes are on the crystal's structure and ground state.", "In our tests on oxides, the gap in r²SCAN with a U missed measured ones by 0.5 eV on average, and was about as often too wide as too narrow.", "r²SCAN+U+rVV10 can choose the wrong magnetic order, or give one to a crystal that really has none."], "caution": "The crystal's structure or ground state is in some doubt; see the notes after the results.", "structure": {"cell": {"a": 5.318, "c": 7.288}, "sites": [["Co", "3c", 0.3339, 0, 0], ["H", "1a", 0, 0, 0.2835], ["H", "3c", 0.656, 0, 0.7274], ["Si", "2b", "1/3", "2/3", 0.3844], ["O", "1a", 0, 0, 0.1515], ["O", "2b", "1/3", "2/3", 0.1657], ["O", "3c", 0.511, 0, 0.4666], ["O", "3c", 0.6632, 0, 0.8595]], "relaxed_in": "r²SCAN+U+rVV10 (U = 2.3 eV on Co)", "starting_structure": "a calculated one from the Open Quantum Materials Database"}, "values": {"filled_shells": {"Co 3d": {"electrons_per_atom": 7.2, "centre_eV": -2.31, "lower_mark_eV": -5.5, "upper_mark_eV": -0.3}, "H 1s": {"electrons_per_atom": 0.3, "centre_eV": -7.1, "lower_mark_eV": -8.2, "upper_mark_eV": -3.6}, "Si 3p": {"electrons_per_atom": 0.9, "centre_eV": -6.8, "lower_mark_eV": -9.2, "upper_mark_eV": -4.2}, "O 2p": {"electrons_per_atom": 5.2, "centre_eV": -4.66, "lower_mark_eV": -7.9, "upper_mark_eV": -1.8}}, "shares_within_0.3_eV_of_the_valence_band_top_percent": {"Co 3d": 73, "O 2p": 25, "the rest": 2}, "shares_within_0.3_eV_of_the_conduction_band_bottom_percent": {"Co 3d": 79, "H 1s": 4, "O 2p": 4, "the rest": 13}, "shares_of_the_highest_filled_state_percent": {"Co 3d": 62, "O 2p": 36, "the rest": 1}, "shares_of_the_lowest_empty_state_percent": {"H 1s": 25, "O 2p": 2, "Si 3p": 1, "the rest": 72}}, "ground_state": {"method": "r²SCAN+U+rVV10", "program": "our DFT code", "energy_above_hull_meV_per_atom": 0, "magnetic_order": "antiferromagnetic"}, "notes_on_the_results": {"notes": ["The remaining notes are on the crystal's structure and ground state.", "The electrons with a U may settle in several states, and this is the lowest that a search found in this cell."]}, "run_times": {"this_property": ["Our DFT code, r²SCAN+U+rVV10 single point with density of states (36 atoms, 80 k-points, 539-point k-mesh for the density of states, spin-polarised): 8.7 min on 16 vCPUs (Intel Xeon)."]}}